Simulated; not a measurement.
{"formula": "Ba4BiS2", "space_group": "Cmcm", "property": "magnetic moments under pressure", "method": {"name": "r²SCAN+rVV10, from cells of slightly less and more volume with the shape and atoms relaxed, at 0 K", "program": "dft", "known_error": "In our tests of r²SCAN on three strongly magnetic metals, the net moment's fall with pressure was within 12% of the measured one in two of them, but three times too small in YFe₂, and in 29 crystals whose d ln m/d ln V was 1 or more, another meta-GGA found no magnetic order in half, and typically differed by a factor of two in the rest."}, "notes": ["The values leave out spin–orbit coupling.", "The remaining notes are on the crystal's structure and ground state.", "r²SCAN+rVV10 can give a metal moments that are too large, or that the real one lacks, and can choose the wrong order."], "caution": "The crystal's structure or ground state is in some doubt; see the notes after the results.", "values": {"log_moment_slope_with_log_volume": null, "hydrostatic_bulk_modulus_GPa": 32.4}, "structure": {"cell": {"a": 4.741, "b": 14.951, "c": 15.361}, "sites": [["Ba", "4a", 0, 0, 0], ["Ba", "4c", 0, 0.4409, 0.25], ["Ba", "8f", 0, 0.2672, 0.6195], ["Bi", "4c", 0, 0.1144, 0.25], ["S", "8f", 0, 0.3673, 0.056]], "relaxed_in": "r²SCAN+rVV10", "starting_structure": "a calculated one from the Alexandria database"}, "ground_state": {"method": "r²SCAN+rVV10", "program": "dft", "energy_above_hull_meV_per_atom": 53, "magnetic_order": "ferromagnetic", "kind_of_order_is_decided_in_this_method": false}, "notes_on_the_results": {"notes": ["With 2% less and more volume (steps of 0.02 in ln V), and the shape and atoms relaxed, in the same magnetic order, the pressure changes by +0.67 and −0.62 GPa, which is a bulk modulus of 32.4 GPa. Each 1% of volume changes a by 0.25%, b by 0.40% and c by 0.35%.", "The remaining notes are on the crystal's structure and ground state.", "The magnetic order is undecided, since a rougher run with opposed spins, which are slight within the atomic spheres, ended near or below parallel spins and wasn't followed up.", "The ground state's bands, in r²SCAN+rVV10, touch or overlap only slightly, and that functional can close a real gap."]}, "run_times": {"this_property": ["r²SCAN+rVV10 relaxation in a fixed cell, 6 runs (14 atoms, 192 k-points, spin-polarised): from 29 s (1 step) to 69 s (4 steps) on 16 vCPUs (AMD EPYC), summing to 5.0 min."]}}